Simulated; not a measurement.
{"formula": "Ca2LaAgS4", "space_group": "P2/m", "property": "large polarons", "method": {"name": "r²SCAN, by Fröhlich's model and Feynman's solution of it, from the band masses, the Born charges and the vibrations at Γ", "program": "dft", "known_error": "In our tests on six simple semiconductors and halides, the electrons' coupling lay within 20% of the value that follows from measurements in five (listed by Devreese, arXiv:cond-mat/0004497) and was half of it in CuCl (whose measured phonon we took from memory), and holes, edges of d or f bands and compounds of Pb, Bi or Po weren't tested."}, "notes": ["Masses are in electron masses, at the polar phonons' energy from each band edge, and α is the Fröhlich coupling. The model leaves out short-range forces, which can trap a carrier whatever its α.", "Here k is in the reciprocal vectors of the cell that is given.", "The remaining notes are on the crystal's structure and ground state.", "r²SCAN puts Cu's and Ag's filled d levels too high, so such a compound's gap is typically 0.6 to 1.1 eV too narrow, and can close."], "caution": "Some of these results are doubtful; see the notes after them.", "values": {"electron_frohlich_coupling": null, "electron_polaron_binding_meV": null, "electron_polaron_mass_m_e": null, "hole_frohlich_coupling": null, "hole_polaron_binding_meV": null, "hole_polaron_mass_m_e": null, "mean_longitudinal_polar_phonon_meV": null}, "structure": {"cell": {"a": 6.871, "b": 4.11, "c": 7.081, "beta": 109.26}, "sites": [["Ag", "1a", 0, 0, 0], ["Ca", "1f", 0, 0.5, 0.5], ["Ca", "1g", 0.5, 0, 0.5], ["La", "1e", 0.5, 0.5, 0], ["S", "2m", 0.2494, 0, 0.7441], ["S", "2n", 0.253, 0.5, 0.2553]], "relaxed_in": "r²SCAN", "starting_structure": "a calculated one from the Alexandria database"}, "ground_state": {"method": "r²SCAN", "program": "dft", "energy_above_hull_meV_per_atom": 80, "magnetic_order": "none"}, "notes_on_the_results": {"notes": ["A vibration at Γ is imaginary, at 26i cm⁻¹, so the crystal would distort. That vibration's kinetic energy is 76% Ag.", "ε∞ is 5.54. What follows is for the undistorted crystal, and leaves out any vibration that stays imaginary with the long wave's own field. By the others, 1/ε∞ − 1/ε₀, as a mean over directions, is 0.138. The longitudinal polar modes that screen most lie between 4 and 41 meV. One mean stands for them only roughly. Of all this, only ε∞ counts as a value.", "Electrons, at Γ: the conductivity mass is 0.57, and α uses ⟨√m⟩² = 0.72. Summed over the polar modes, α is 3.04, and with a mean phonon of 24 meV the length √(ħ/2mω) is 14.9 Å. The polaron is bound by 76.0 meV, and its mass is 1.4. With the band's anisotropy, the coupling is taken to add to the polaron's mass as α = 3.97 would in a round band. By direction and band, the masses run from about 0.38 to 5.2 or more, so one mass stands for them only roughly. None of these numbers for the electrons counts as a value, since the crystal would distort.", "Holes, at the zone-boundary point k = (0.5, 0, 0): the conductivity mass is 0.88, and α uses ⟨√m⟩² = 1.2. Summed over the polar modes, α is 3.93, and with a mean phonon of 24 meV the length √(ħ/2mω) is 11.6 Å. The polaron is bound by 98.9 meV, and its mass is 5.5. With the band's anisotropy, the coupling is taken to add to the polaron's mass as α = 5.88 would in a round band. By direction and band, the masses run from about 0.39 to 10 or more, so one mass stands for them only roughly. The polaron's mass is unsure, since at so strong a coupling it rises steeply with any error in α, and the carrier may trap itself. None of these numbers for the holes counts as a value, since the crystal would distort, and since in r²SCAN another valley at a point near k = (0, 0.33, 0), or a flat stretch of the band, lies within 0.05 eV of their edge, and the model leaves that out."]}, "run_times": {"this_property": ["r²SCAN DFPT Γ-point phonons, permittivity and Born charges with their ground state (8 atoms, 80 k-points, further k-points of its own for the field's response): 31 s on 16 vCPUs (Intel Xeon).", "r²SCAN DFPT Γ-point phonons with their ground state (8 atoms, 320 k-points): 79 s on 16 vCPUs (Intel Xeon).", "r²SCAN single point with band energies, 5 runs (8 atoms, 54 k-points): from 7 s (bands at 8 k-points) to 20 s (bands at 16 k-points) on 4 vCPUs (Intel Xeon), summing to 67 s.", "Together these used 34 vCPU-minutes."]}}